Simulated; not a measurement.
{"series": "On ZnF₂(110), one Zn atom takes one Me₂amd after another", "what_changes": "their number", "about": "These values are gathered from the members' own records, and the series may have further members that aren't given here. A pair of members is compared in the methods that have both. The methods disagree on it if two put it in opposite orders, each by more than any stated margin, and it's otherwise too close to tell if one is within that margin. Signs are counted likewise. A percentage is null where the mean size is within the margin. Agreement between methods doesn't show that they're right.", "quantities": [{"quantity": "the energy to take up the last ligand from its acid, in eV", "methods_and_checks": ["A model of a step in thermal atomic layer etching. Materials and reagents are varied systematically, so this pair needn't be a known or workable etch. Each value is the energy of its equation's right side less the left, so a large positive one is a very unfavourable step. What isn't in square brackets is a gas. Each gas is the one written molecule, though some would condense or form dimers, as those of Al and Ga do strongly. Plane-wave PAW DFT, with no zero-point terms. Learned potentials proposed the structures, r²SCAN+rVV10 converged them, and any other method is a single point on those. RPBE has no dispersion term, so can put a state that dispersion binds, as it does a large adsorbed molecule, far too high. This sort missed our check against the temperatures at which chlorosilanes and TiCl₄ begin to etch fluoride powders, which tests only an order. Over 17 cases, the energy of an atom's whole removal from one flat face in r²SCAN+rVV10 put 28 of 38 like pairs (74%) in the measured order, where the mark was 75% and chance gives 50%. Those cases rest on seven slabs, and no other ligand or sort of surface was tested. With two or more ligands on the atom, one search alone can miss a far lower form. "], "members": [{"member": "1", "note": "[surface] + H(Me₂amd) → [Zn with 1 Me₂amd] + HF. Me₂amd is N,N'-dimethylacetamidinate.", "r²SCAN+rVV10": -0.58, "HSE06-D3(BJ)": -0.51, "rev-vdW-DF2": -0.51, "RPBE": 0.53, "ωB97M-V": -0.58}, {"member": "2", "note": "[Zn with 1 Me₂amd] + H(Me₂amd) → [Zn with 2 Me₂amd] + HF. Me₂amd is N,N'-dimethylacetamidinate. By a learned potential, the surface with 2 Me₂amd on its Zn atom and 2 F fewer is metastable by about 0.8 eV.", "r²SCAN+rVV10": 0.45, "HSE06-D3(BJ)": 0.52, "rev-vdW-DF2": 0.43, "RPBE": 1.65, "ωB97M-V": 0.41}], "agreement": {"margin": 0.03, "all methods but RPBE": {"on_each_member's_sign": {"agree": 2, "disagree": 0}, "on_each_pair's_order": {"agree": 1, "disagree": 0}}, "all methods": {"on_each_member's_sign": {"agree": 1, "disagree": 1}, "on_each_pair's_order": {"agree": 1, "disagree": 0}}, "HSE06-D3(BJ) against r²SCAN+rVV10": {"on_each_member's_sign": {"agree": 2, "disagree": 0}, "on_each_pair's_order": {"agree": 1, "disagree": 0}, "mean_difference": 0.07, "mean_absolute_difference_as_percent_of_the_mean_size": 13.6, "mean_absolute_difference_in_changes_between_members_as_percent_of_their_mean_size": 0.0}, "rev-vdW-DF2 against r²SCAN+rVV10": {"on_each_member's_sign": {"agree": 2, "disagree": 0}, "on_each_pair's_order": {"agree": 1, "disagree": 0}, "mean_difference": 0.025, "mean_absolute_difference_as_percent_of_the_mean_size": 8.7, "mean_absolute_difference_in_changes_between_members_as_percent_of_their_mean_size": 8.7}, "ωB97M-V against r²SCAN+rVV10": {"on_each_member's_sign": {"agree": 2, "disagree": 0}, "on_each_pair's_order": {"agree": 1, "disagree": 0}, "mean_difference": -0.02, "mean_absolute_difference_as_percent_of_the_mean_size": 3.9, "mean_absolute_difference_in_changes_between_members_as_percent_of_their_mean_size": 3.9}, "RPBE against r²SCAN+rVV10": {"on_each_member's_sign": {"agree": 1, "disagree": 1}, "on_each_pair's_order": {"agree": 1, "disagree": 0}, "mean_difference": 1.15, "mean_absolute_difference_as_percent_of_the_mean_size": 224.3, "mean_absolute_difference_in_changes_between_members_as_percent_of_their_mean_size": 8.7}}}, {"quantity": "the energy for the atom to leave with its ligands, in eV", "methods_and_checks": ["A model of a step in thermal atomic layer etching. Materials and reagents are varied systematically, so this pair needn't be a known or workable etch. Each value is the energy of its equation's right side less the left, so a large positive one is a very unfavourable step. What isn't in square brackets is a gas. Each gas is the one written molecule, though some would condense or form dimers, as those of Al and Ga do strongly. Plane-wave PAW DFT, with no zero-point terms. Learned potentials proposed the structures, r²SCAN+rVV10 converged them, and any other method is a single point on those. RPBE has no dispersion term, so can put a state that dispersion binds, as it does a large adsorbed molecule, far too high. This sort missed our check against the temperatures at which chlorosilanes and TiCl₄ begin to etch fluoride powders, which tests only an order. Over 17 cases, the energy of an atom's whole removal from one flat face in r²SCAN+rVV10 put 28 of 38 like pairs (74%) in the measured order, where the mark was 75% and chance gives 50%. Those cases rest on seven slabs, and no other ligand or sort of surface was tested. With two or more ligands on the atom, one search alone can miss a far lower form. "], "members": [{"member": "1", "note": "[Zn with 1 Me₂amd] → [vacancy] + ZnF(Me₂amd). In r²SCAN+rVV10 the vacancy can heal by 0.7 eV.", "r²SCAN+rVV10": 4.46, "HSE06-D3(BJ)": 3.91, "rev-vdW-DF2": 3.53, "RPBE": 1.33, "ωB97M-V": 4.29}, {"member": "2", "note": "[Zn with 2 Me₂amd] → [vacancy] + Zn(Me₂amd)₂. By a learned potential, the surface with 2 Me₂amd on its Zn atom and 2 F fewer is metastable by about 0.8 eV. In r²SCAN+rVV10 the vacancy can heal by 0.7 eV.", "r²SCAN+rVV10": 4.08, "HSE06-D3(BJ)": 3.44, "rev-vdW-DF2": 3.23, "RPBE": -0.03, "ωB97M-V": 3.98}], "agreement": {"margin": 0.03, "all methods but RPBE": {"on_each_member's_sign": {"agree": 2, "disagree": 0}, "on_each_pair's_order": {"agree": 1, "disagree": 0}}, "all methods": {"on_each_member's_sign": {"agree": 1, "disagree": 0, "too_close_to_tell": 1}, "on_each_pair's_order": {"agree": 1, "disagree": 0}}, "HSE06-D3(BJ) against r²SCAN+rVV10": {"on_each_member's_sign": {"agree": 2, "disagree": 0}, "on_each_pair's_order": {"agree": 1, "disagree": 0}, "mean_difference": -0.595, "mean_absolute_difference_as_percent_of_the_mean_size": 13.9, "mean_absolute_difference_in_changes_between_members_as_percent_of_their_mean_size": 23.7}, "rev-vdW-DF2 against r²SCAN+rVV10": {"on_each_member's_sign": {"agree": 2, "disagree": 0}, "on_each_pair's_order": {"agree": 1, "disagree": 0}, "mean_difference": -0.89, "mean_absolute_difference_as_percent_of_the_mean_size": 20.8, "mean_absolute_difference_in_changes_between_members_as_percent_of_their_mean_size": 21.1}, "ωB97M-V against r²SCAN+rVV10": {"on_each_member's_sign": {"agree": 2, "disagree": 0}, "on_each_pair's_order": {"agree": 1, "disagree": 0}, "mean_difference": -0.135, "mean_absolute_difference_as_percent_of_the_mean_size": 3.2, "mean_absolute_difference_in_changes_between_members_as_percent_of_their_mean_size": 18.4}, "RPBE against r²SCAN+rVV10": {"on_each_member's_sign": {"agree": 1, "disagree": 0, "too_close_to_tell": 1}, "on_each_pair's_order": {"agree": 1, "disagree": 0}, "mean_difference": -3.62, "mean_absolute_difference_as_percent_of_the_mean_size": 84.8, "mean_absolute_difference_in_changes_between_members_as_percent_of_their_mean_size": 257.9}}}, {"quantity": "the energy of the whole removal from this site, in eV", "methods_and_checks": ["A model of a step in thermal atomic layer etching. Materials and reagents are varied systematically, so this pair needn't be a known or workable etch. Each value is the energy of its equation's right side less the left, so a large positive one is a very unfavourable step. What isn't in square brackets is a gas. Each gas is the one written molecule, though some would condense or form dimers, as those of Al and Ga do strongly. Plane-wave PAW DFT, with no zero-point terms. Learned potentials proposed the structures, r²SCAN+rVV10 converged them, and any other method is a single point on those. RPBE has no dispersion term, so can put a state that dispersion binds, as it does a large adsorbed molecule, far too high. This sort missed our check against the temperatures at which chlorosilanes and TiCl₄ begin to etch fluoride powders, which tests only an order. Over 17 cases, the energy of an atom's whole removal from one flat face in r²SCAN+rVV10 put 28 of 38 like pairs (74%) in the measured order, where the mark was 75% and chance gives 50%. Those cases rest on seven slabs, and no other ligand or sort of surface was tested. With two or more ligands on the atom, one search alone can miss a far lower form. "], "members": [{"member": "1", "note": "[surface] + H(Me₂amd) → [vacancy] + ZnF(Me₂amd) + HF. In r²SCAN+rVV10 the vacancy can heal by 0.7 eV.", "r²SCAN+rVV10": 3.88, "HSE06-D3(BJ)": 3.4, "rev-vdW-DF2": 3.02, "RPBE": 1.86, "ωB97M-V": 3.72}, {"member": "2", "note": "[surface] + 2 H(Me₂amd) → [vacancy] + Zn(Me₂amd)₂ + 2 HF. In r²SCAN+rVV10 the vacancy can heal by 0.7 eV.", "r²SCAN+rVV10": 3.95, "HSE06-D3(BJ)": 3.45, "rev-vdW-DF2": 3.15, "RPBE": 2.16, "ωB97M-V": 3.82}], "agreement": {"margin": 0.03, "all methods but RPBE": {"on_each_member's_sign": {"agree": 2, "disagree": 0}, "on_each_pair's_order": {"agree": 1, "disagree": 0}}, "all methods": {"on_each_member's_sign": {"agree": 2, "disagree": 0}, "on_each_pair's_order": {"agree": 1, "disagree": 0}}, "HSE06-D3(BJ) against r²SCAN+rVV10": {"on_each_member's_sign": {"agree": 2, "disagree": 0}, "on_each_pair's_order": {"agree": 1, "disagree": 0}, "mean_difference": -0.49, "mean_absolute_difference_as_percent_of_the_mean_size": 12.5, "mean_absolute_difference_in_changes_between_members_as_percent_of_their_mean_size": 28.6}, "rev-vdW-DF2 against r²SCAN+rVV10": {"on_each_member's_sign": {"agree": 2, "disagree": 0}, "on_each_pair's_order": {"agree": 1, "disagree": 0}, "mean_difference": -0.83, "mean_absolute_difference_as_percent_of_the_mean_size": 21.2, "mean_absolute_difference_in_changes_between_members_as_percent_of_their_mean_size": 85.7}, "ωB97M-V against r²SCAN+rVV10": {"on_each_member's_sign": {"agree": 2, "disagree": 0}, "on_each_pair's_order": {"agree": 1, "disagree": 0}, "mean_difference": -0.145, "mean_absolute_difference_as_percent_of_the_mean_size": 3.7, "mean_absolute_difference_in_changes_between_members_as_percent_of_their_mean_size": 42.9}, "RPBE against r²SCAN+rVV10": {"on_each_member's_sign": {"agree": 2, "disagree": 0}, "on_each_pair's_order": {"agree": 1, "disagree": 0}, "mean_difference": -1.9, "mean_absolute_difference_as_percent_of_the_mean_size": 48.7, "mean_absolute_difference_in_changes_between_members_as_percent_of_their_mean_size": 328.6}}}, {"quantity": "the energy of the whole removal from the bulk crystal, in eV", "methods_and_checks": ["A model of a step in thermal atomic layer etching. Materials and reagents are varied systematically, so this pair needn't be a known or workable etch. Each value is the energy of its equation's right side less the left, so a large positive one is a very unfavourable step. What isn't in square brackets is a gas. Each gas is the one written molecule, though some would condense or form dimers, as those of Al and Ga do strongly. Plane-wave PAW DFT, with no zero-point terms. Learned potentials proposed the structures, r²SCAN+rVV10 converged them, and any other method is a single point on those. RPBE has no dispersion term, so can put a state that dispersion binds, as it does a large adsorbed molecule, far too high. This sort missed our check against the temperatures at which chlorosilanes and TiCl₄ begin to etch fluoride powders, which tests only an order. Over 17 cases, the energy of an atom's whole removal from one flat face in r²SCAN+rVV10 put 28 of 38 like pairs (74%) in the measured order, where the mark was 75% and chance gives 50%. Those cases rest on seven slabs, and no other ligand or sort of surface was tested. With two or more ligands on the atom, one search alone can miss a far lower form. "], "members": [{"member": "1", "note": "[Zn's share of the crystal] + H(Me₂amd) → ZnF(Me₂amd) + HF.", "r²SCAN+rVV10": 2.71, "HSE06-D3(BJ)": 2.39, "rev-vdW-DF2": 2.09, "RPBE": 1.31, "ωB97M-V": 2.59}, {"member": "2", "note": "[Zn's share of the crystal] + 2 H(Me₂amd) → Zn(Me₂amd)₂ + 2 HF.", "r²SCAN+rVV10": 2.78, "HSE06-D3(BJ)": 2.44, "rev-vdW-DF2": 2.22, "RPBE": 1.6, "ωB97M-V": 2.7}], "agreement": {"margin": 0.03, "all methods but RPBE": {"on_each_member's_sign": {"agree": 2, "disagree": 0}, "on_each_pair's_order": {"agree": 1, "disagree": 0}}, "all methods": {"on_each_member's_sign": {"agree": 2, "disagree": 0}, "on_each_pair's_order": {"agree": 1, "disagree": 0}}, "HSE06-D3(BJ) against r²SCAN+rVV10": {"on_each_member's_sign": {"agree": 2, "disagree": 0}, "on_each_pair's_order": {"agree": 1, "disagree": 0}, "mean_difference": -0.33, "mean_absolute_difference_as_percent_of_the_mean_size": 12.0, "mean_absolute_difference_in_changes_between_members_as_percent_of_their_mean_size": 28.6}, "rev-vdW-DF2 against r²SCAN+rVV10": {"on_each_member's_sign": {"agree": 2, "disagree": 0}, "on_each_pair's_order": {"agree": 1, "disagree": 0}, "mean_difference": -0.59, "mean_absolute_difference_as_percent_of_the_mean_size": 21.5, "mean_absolute_difference_in_changes_between_members_as_percent_of_their_mean_size": 85.7}, "ωB97M-V against r²SCAN+rVV10": {"on_each_member's_sign": {"agree": 2, "disagree": 0}, "on_each_pair's_order": {"agree": 1, "disagree": 0}, "mean_difference": -0.1, "mean_absolute_difference_as_percent_of_the_mean_size": 3.6, "mean_absolute_difference_in_changes_between_members_as_percent_of_their_mean_size": 57.1}, "RPBE against r²SCAN+rVV10": {"on_each_member's_sign": {"agree": 2, "disagree": 0}, "on_each_pair's_order": {"agree": 1, "disagree": 0}, "mean_difference": -1.29, "mean_absolute_difference_as_percent_of_the_mean_size": 47.0, "mean_absolute_difference_in_changes_between_members_as_percent_of_their_mean_size": 314.3}}}]}